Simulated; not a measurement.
{"material": "amorphous Si₆₂B₃₁Al₇ oxide", "nominal_atomic_percent": {"Al": 2.49, "B": 11.03, "O": 64.41, "Si": 22.06}, "how_its_cells_were_made": "The learned potential PET-MAD-S 1.6 cooled 6 melts of about 101 atoms (starting temperature 4300 to 4500 K) at 120 K/ps, with its pressure corrected to DFT's, to 45% of their starting temperature, and then to 300 K in a few ps. VASP, in r²SCAN+rVV10 without spin, then relaxed each glass's atoms and volume at 0 K. Springs kept the hot anions from pairing. So fast a quench leaves more disorder than a real glass has, and the composition may really crystallise or unmix.", "cell": "Number 3 of 6. One cell's values scatter about the glass's.", "atoms_in_the_cell": {"Al": 3, "B": 11, "O": 65, "Si": 22}, "structure": {"method": "A learned potential's quench, last relaxed in r²SCAN+rVV10 by our DFT code.", "cubic_cell_side_angstrom": 11.385, "positions_angstrom": {"Al": [[9.04, 0.71, 6.94], [1.28, 11.13, 2.85], [4.02, 4.91, 11.03]], "B": [[2.3, 2.89, 9.88], [9.13, 9.54, 7.94], [7.19, 9.05, 9.26], [10.16, 7.29, 1.59], [0.32, 2.17, 3.94], [3.41, 7.17, 1.61], [2.93, 5.21, 6.31], [7.32, 4.46, 3.92], [0.35, 6.32, 2.81], [10.25, 0.87, 9.42], [9.26, 1.82, 4.15]], "O": [[2.77, 3.79, 10.75], [0.88, 0.25, 1.24], [6.38, 4.39, 2.95], [9.26, 1.43, 5.4], [11.26, 0.92, 10.3], [1.77, 8.31, 7.2], [10.39, 2.81, 3.86], [10.53, 4.07, 7.9], [4.78, 1.2, 0.18], [9.11, 0.17, 9.63], [5.38, 4.34, 0.49], [0.08, 7.01, 1.62], [4.97, 1.36, 7.02], [3.76, 6.0, 5.6], [7.84, 9.42, 10.43], [4.9, 9.29, 3.15], [4.42, 11.0, 9.5], [4.11, 6.05, 9.69], [1.06, 6.9, 3.81], [1.62, 7.02, 9.44], [8.52, 5.49, 7.18], [5.79, 7.24, 4.51], [0.33, 0.88, 3.79], [10.01, 9.28, 9.0], [4.92, 11.14, 4.95], [6.99, 4.43, 5.22], [6.95, 8.01, 2.21], [6.48, 3.66, 7.58], [7.55, 1.27, 7.55], [7.72, 3.1, 1.07], [7.54, 5.73, 0.99], [3.52, 8.65, 10.42], [11.02, 6.63, 7.56], [8.4, 1.57, 3.15], [9.34, 6.99, 2.69], [4.63, 6.88, 2.12], [8.65, 4.54, 3.55], [9.3, 7.66, 0.56], [2.6, 8.09, 2.15], [9.83, 1.42, 1.01], [1.98, 5.64, 7.19], [1.33, 3.03, 4.25], [11.22, 5.06, 2.94], [7.84, 9.02, 8.06], [4.44, 8.26, 6.65], [10.21, 10.28, 0.22], [2.68, 8.73, 4.8], [5.86, 8.8, 9.36], [3.05, 3.86, 6.1], [9.43, 10.42, 6.97], [10.46, 5.04, 5.48], [1.08, 3.08, 9.27], [5.42, 10.07, 0.33], [2.98, 11.12, 3.09], [3.03, 6.46, 0.44], [5.69, 1.99, 9.35], [5.48, 0.32, 2.51], [3.21, 10.53, 6.81], [3.01, 1.76, 9.55], [2.9, 1.33, 5.49], [7.36, 0.53, 0.84], [0.7, 9.54, 3.24], [10.38, 1.53, 8.19], [0.86, 2.43, 6.69], [6.06, 6.2, 6.91]], "Si": [[4.49, 10.82, 3.43], [8.31, 1.66, 1.5], [5.04, 6.95, 5.92], [5.56, 7.87, 3.04], [4.81, 9.63, 10.27], [3.0, 8.98, 6.37], [1.74, 8.38, 3.52], [3.04, 7.12, 10.22], [4.45, 1.17, 9.98], [7.04, 4.93, 6.76], [10.93, 0.36, 0.44], [8.1, 7.1, 1.59], [4.04, 0.39, 6.14], [6.21, 2.06, 7.82], [1.23, 6.93, 7.85], [0.11, 2.81, 8.04], [10.17, 4.5, 4.0], [9.33, 10.02, 10.29], [5.77, 0.17, 0.95], [10.12, 5.36, 7.04], [2.09, 2.67, 5.65], [6.72, 4.36, 1.34]]}}, "density": {"method": "The volume that VASP's r²SCAN+rVV10 gave after the learned potential's quench.", "known_error": "It was 4% from the measured density (root mean square) in 45 oxide glasses and dense films.", "g_per_cm3": 2.09}, "thermal_conductivity": {"method": "Calculated by the harmonic theory of Allen and Feldman, in r²SCAN+rVV10 without spin, by our plane-wave PAW DFT code. That relaxed the cell's atoms again at its volume, to 0.003 eV/Å, and found its force constants by perturbation theory, at 500 eV and Γ. They were interpolated to 4×4×4 wavevectors, with the long-ranged forces of the Born charges. A mode's diffusivity sums its couplings to the others by the heat flux, and we gave that sum's delta function a Gaussian's standard deviation of 1.6 meV, which is four spacings of the lower half of the modes. The modes have Bose–Einstein statistics, and the structure is frozen at every temperature. Anharmonicity, the long free paths of sound waves, any electrons' heat and a film's interfaces are left out.", "known_error": "It usually reads low, and it failed its check on films. For about 55 bulk oxide glasses at room temperature, it gave a median 0.8 of the measured value, and 0.65 to 1.1 for eight in ten. About a quarter of those were measured as diffusivities, which we multiplied by our own heat capacities. For 19 oxide and nitride films the median was 0.8 too, but that range was 0.5 to 1.6, and it predicted the changes between one laboratory's films no better than assuming none. In–Zn and In–Ga–Zn oxides read 0.45 to 0.75, and no oxide of Hf or Zr could be checked. Other temperatures are nearly unchecked, and the cold values can be much lower still, as Si₃N₄'s was at 100 K.", "at_300_k_w_per_m_k": 0.742, "along_x_y_and_z_at_300_k_w_per_m_k": [0.837, 0.743, 0.646], "by_temperature_w_per_m_k": {"100 K": 0.373, "150 K": 0.513, "200 K": 0.612, "250 K": 0.686, "300 K": 0.742, "400 K": 0.821, "500 K": 0.872, "600 K": 0.906}}, "dielectric_response": {"method": "Perturbation theory in r²SCAN+rVV10 by our DFT code, on a shifted 2×2×2 mesh, with the ions' part from the harmonic modes at Γ. One soft mode can dominate that part in a cell.", "known_error": "These weren't themselves checked against measurements. In 356 oxide cells both constants were a median 2% above those of a method in VASP, whose static constant erred by about 25% against measured oxides. That one was 1.6 to 1.8 times too high for five of nine films with much La or Zr, and only 0.4 to 0.6 of the four highest measured constants, those of Nb₂O₅, SrTa₂O₆, LaLuO₃ and a bismuth borate.", "electronic_dielectric_constant": 2.12, "static_dielectric_constant": 3.7, "mean_born_charges_e": {"Al": 2.71, "B": 2.09, "O": -1.56, "Si": 3.2}}, "run_times": ["r²SCAN+rVV10 relaxation, perturbation theory with a field and Allen–Feldman sums in our DFT code (101 atoms): 442 s on 16 vCPUs (AMD EPYC)."]}